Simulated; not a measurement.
{"formula": "CsRhTeO6", "space_group": "P312", "property": "effective masses", "method": {"name": "r²SCAN without spin–orbit coupling or phonons, as the bare bands' conductivity masses, averaged over each edge's carriers at 300 K", "program": "The DFT code and BoltzTraP2 26.3.1"}, "notes": ["A carrier's mass is the harmonic mean over directions.", "The distance to the next band is the least at one k-point, among the states within 0.1 eV of the edge.", "The masses are averaged over magnetic domains.", "Spin–orbit coupling on its heavy atoms can change the masses markedly.", "The moments are held in their order, which a real crystal may have lost at 300 K. Another order, even of nearly the same energy, can halve or double a heavy mass.", "Values are capped at 50 mₑ. A heavier mass is only rough, and the interpolation's noise can make it far too light.", "The remaining notes are on the crystal's structure and ground state.", "The magnetic orders were compared without spin–orbit coupling, which is strong on Rh, and can change which is lowest.", "r²SCAN can choose the wrong magnetic order, or give one to a crystal that really has none."], "caution": "Some of these results are doubtful; see the notes after them.", "structure": {"cell": {"a": 5.208, "c": 6.8}, "sites": [["Cs", "1a", 0, 0, 0], ["Rh", "1d", "1/3", "2/3", 0.5], ["Te", "1f", "2/3", "1/3", 0.5], ["O", "6l", 0.3912, 0.0018, 0.6626]], "relaxed_in": "r²SCAN", "starting_structure": "a calculated one from the Alexandria database"}, "values": {"electron_mass_mₑ": 14, "electron_masses_by_direction_mₑ": {"in the ab plane": 17, "along c": 11}, "electron_density_of_states_mass_mₑ": 8.6, "effective_density_of_conduction_states_at_300_K_per_cm3": 6.3e+20, "distance_to_the_next_conduction_band_of_its_spin_eV": 0.06, "hole_mass_mₑ": 7.3, "hole_masses_by_direction_mₑ": {"in the ab plane": 5.0, "along c": "over 50"}, "hole_density_of_states_mass_mₑ": 7.2, "effective_density_of_valence_states_at_300_K_per_cm3": 4.9e+20, "distance_to_the_next_valence_band_of_its_spin_eV": 0.31}, "ground_state": {"method": "r²SCAN", "program": "dft", "energy_above_hull_meV_per_atom": 28, "magnetic_order": "antiferromagnetic"}, "notes_on_the_results": {"notes": ["Holes: 4.98 mₑ in the ab plane and 120 along c, with a harmonic mean of 7.32. Their density-of-states mass, with all bands and valleys, is 7.22 mₑ. At the edge's own wavevector, the next band of its spin lies 0.38 eV lower. Among the states within 0.1 eV of the edge, that vertical distance falls to about 0.31 eV.", "The gap of these bands, 0.52 eV, is well under HSE06's, 1.78, but HSE06 can overstate the gaps of such compounds, so either may be the nearer.", "The real crystal may be a metal, without these band edges.", "The magnetic cell is twice as large as the crystal's primitive cell. That folds the bands, so the next band can be the same one, brought from another wavevector.", "The remaining notes are on the crystal's structure and ground state.", "Without a U, the gap in r²SCAN of a compound with moments on an open d shell can be several times too narrow."], "on_the_method": {"known_error": "We have no test on magnets or on bands as narrow as its electrons' and holes', whose masses depend strongly on the functional, and whose real carriers often hop as small polarons."}}, "run_times": {"this_property": ["r²SCAN single point with band energies, 4 runs (18 atoms, 162 k-points, spin-polarised): from 45 s (bands at 55 k-points) to 3.1 min (bands at 320 k-points) on 16 vCPUs (Intel Xeon), summing to 8.9 min.", "BoltzTraP2, band interpolation and Boltzmann transport (18 atoms, 8 bands, 311 irreducible k-points): 5 s on 4 vCPUs (AMD EPYC).", "Together these used 2.4 vCPU-hours."]}}